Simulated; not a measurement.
{"material": "amorphous SiO₂/largely crystalline HfO₂ with an oxide layer of 75% Be and 25% In", "family": "dipole layers between amorphous silica and largely crystalline hafnia", "design": {"dopant": "In", "codopant": "Be", "share": 75}, "added_cations_1e14_per_cm2": {"Be": 5.44, "In": 1.81}, "method": "Learned potentials made this structure. NEP89 quenched the two films, and PET-MAD relaxed them, and then, with every mass set to 25 u, melted the middle of the stack at 5000 K, held it at 3200 K for 4.5 ps, cooled it to 1400 K in 9 ps and then to 100 K, and relaxed it. r²SCAN at 500 eV (PAW, Γ point, dipole correction) then relaxed it for up to 12 steps, towards 0.12 eV/Å. Atoms tagged 0 stayed where the potentials put them, and those tagged 2 moved as one body. The undoped stacks' and crystalline oxides' values were calculated beforehand in the DFT code, with the same PAW files. A threshold shift is the vacuum step of a blank, which is the same stack with a layer of HfO₂, less this stack's.", "check_against_measurements": "This method missed its check: for six elements, differences between mean shifts were 0.32 V off, where 0.25 was allowed and predicting no change gives 0.44. That supports a large change's direction, and not its size. The other quantities are unchecked. No measured shift was compared for Be. No measured shift was compared for In.", "limits": "There is no silicon channel, gate metal or fixed charge, and the layer was put at the interface by hand. The potentials have no explicit long-range electrostatics. PET-MAD's energies favour large dipoles more than r²SCAN's do, so it probably exaggerates differences between layers. The slab's free faces can set its gap. The melt's height is fixed by an assumed volume for each oxide, which the added thickness mostly repeats.", "note": "This is one small glass. Its step scatters from glass to glass by 0.6 to 1.2 V, depending on the layer, so only the mean of many is a prediction. A state's shares are as the DFT code divides it among the atoms, and another division would give other shares.", "zero_of_the_shifts": "The blank only adds HfO₂ to HfO₂, which should shift nothing, yet its vacuum step lies 0.26 ± 0.05 V from that of the stack with no layer, for an unknown cause. So the zero of these shifts is unsure by about that much, and those from the blank were mostly more negative than the measured ones.", "threshold_shift_of_all_cells_V": {"mean": 0.143, "standard_error": 0.076, "cells": 128, "mean_from_the_stack_with_no_layer": 0.407}, "r2SCAN": {"vacuum_step_hafnia_less_silica_eV": -2.008, "slab_gap_eV": 3.634, "highest_filled_state_shares": {"O": 0.95, "Si": 0.05, "Hf": 0.0, "Be": 0.0, "In": 0.0}, "lowest_empty_state_shares": {"O": 0.54, "Si": 0.05, "Hf": 0.17, "Be": 0.02, "In": 0.22}, "threshold_shift_V": 0.217, "largest_force_left_eV_per_angstrom": 0.101, "dopants": {"Be": {"effective_coordination_number": 3.42, "oxygen_bond_angstrom": 1.605, "share_of_its_oxygens_on_Si": 0.42, "share_of_its_oxygens_on_Hf": 0.74}, "In": {"effective_coordination_number": 4.36, "oxygen_bond_angstrom": 2.086, "share_of_its_oxygens_on_Si": 0.44, "share_of_its_oxygens_on_Hf": 0.56}}, "Si_O_Si_bridges": 39, "oxygens_on_one_Si": 18, "O_O_bonds": 0}, "structure_from_the_learned_potentials": {"cell_angstrom": [10.5, 10.5, 28.0], "elements": "O O Si O Si O Si O O O O Si O Si O O Si O O O O O O Si O O O O Si O O O Si Si Si O O Si O O Si O Si O O Si Si O O Si O Si Si O Si Si O O O O O O O O O O O Si O O Si Si Hf O O Hf O Hf Hf O O O O O O Hf O Hf O O O O O Hf Hf O Hf Hf O O Hf Hf O O Hf Hf Hf O O Hf O Hf O O O O O O Hf Hf O O O Hf O Hf O O O O O O O O O O O O Hf O O O Hf Hf O Be Be Be O O O Be In Be In O O O O O Be", "tags": "11100011000100101010111111001111011110100100110001010000101110011011010122222211221222221121222212211121121121211122221212121121112111112112112111111111111111111", "positions_angstrom": [[6.698, 2.809, 10.473], [2.7, 5.325, 9.969], [1.278, 5.849, 10.724], [10.055, 2.446, 9.12], [4.059, 4.326, 6.17], [10.076, 6.903, 7.962], [8.195, 6.527, 13.722], [0.53, 3.48, 13.663], [9.13, 8.247, 6.083], [6.52, 6.773, 7.925], [8.006, 0.011, 6.015], [4.829, 9.306, 11.167], [5.602, 4.932, 6.104], [1.937, 6.441, 5.862], [1.356, 7.323, 9.882], [5.473, 0.71, 6.752], [8.575, 6.549, 10.854], [7.048, 4.171, 8.157], [7.813, 7.005, 12.238], [9.766, 10.467, 7.868], [8.824, 0.437, 10.36], [5.687, 8.322, 10.169], [4.67, 0.245, 10.217], [3.547, 1.305, 9.604], [5.238, 4.972, 9.779], [8.302, 0.864, 12.885], [3.003, 5.303, 5.324], [2.064, 6.485, 7.487], [2.984, 1.09, 15.48], [8.492, 3.025, 14.446], [3.897, 2.862, 9.79], [6.887, 5.935, 14.556], [3.913, 1.186, 6.596], [9.453, 0.413, 11.849], [6.687, 4.241, 9.75], [5.621, 10.065, 12.454], [2.046, 6.036, 12.262], [9.46, 9.825, 6.378], [7.822, 5.201, 10.369], [7.665, 1.368, 8.21], [1.809, 9.397, 6.119], [8.184, 7.709, 9.773], [6.841, 5.403, 7.101], [6.835, 9.361, 8.128], [10.225, 9.614, 12.322], [10.208, 3.06, 10.679], [6.793, 7.977, 8.984], [0.389, 10.054, 5.594], [3.007, 0.001, 5.887], [5.326, 5.575, 15.044], [3.948, 2.685, 5.878], [3.785, 4.424, 9.275], [1.074, 7.456, 8.322], [0.328, 6.162, 5.557], [9.141, 1.09, 8.884], [9.542, 6.713, 6.435], [9.245, 5.327, 13.632], [3.537, 4.511, 7.65], [2.672, 2.785, 12.215], [9.646, 10.296, 15.184], [0.778, 4.192, 10.628], [3.166, 1.264, 8.042], [1.465, 8.93, 7.682], [0.212, 1.627, 11.602], [3.585, 8.501, 11.761], [2.218, 7.992, 5.357], [9.084, 3.379, 11.827], [9.472, 3.778, 13.397], [8.254, 5.712, 6.322], [2.248, 0.864, 10.46], [6.946, 0.243, 7.258], [1.906, 1.43, 11.928], [9.839, 8.892, 22.239], [2.835, 2.394, 20.67], [8.084, 4.798, 22.665], [8.088, 0.984, 21.15], [9.834, 2.396, 20.667], [4.586, 0.984, 21.153], [1.222, 5.497, 17.077], [5.697, 5.029, 16.609], [2.836, 7.642, 20.654], [1.087, 10.036, 22.671], [9.197, 9.553, 17.677], [8.09, 10.04, 22.671], [9.838, 5.115, 20.851], [6.338, 8.893, 22.243], [6.336, 10.369, 20.861], [1.089, 6.23, 21.133], [1.599, 0.225, 15.621], [6.989, 7.38, 16.785], [4.584, 10.04, 22.676], [3.074, 4.556, 17.404], [9.842, 7.642, 20.651], [2.838, 3.648, 22.252], [6.337, 3.651, 22.247], [8.085, 2.354, 22.623], [2.881, 2.882, 18.508], [9.836, 3.649, 22.249], [9.839, 10.369, 20.855], [4.418, 8.866, 17.89], [2.306, 4.343, 13.514], [7.83, 5.539, 17.167], [4.588, 2.352, 22.627], [4.782, 3.726, 18.786], [6.136, 7.77, 18.561], [1.087, 0.983, 21.149], [9.765, 2.742, 18.583], [2.191, 7.283, 16.662], [1.087, 7.594, 22.609], [0.386, 0.064, 17.324], [1.088, 4.792, 22.667], [0.775, 9.525, 14.0], [0.955, 3.734, 18.263], [1.503, 9.369, 18.346], [6.337, 5.116, 20.845], [8.09, 7.6, 22.605], [6.332, 2.395, 20.666], [2.839, 5.113, 20.853], [2.675, 7.865, 18.502], [8.088, 6.233, 21.131], [6.739, 9.691, 18.135], [4.589, 4.797, 22.667], [7.698, 6.382, 18.951], [2.837, 8.891, 22.241], [0.856, 1.322, 18.877], [5.158, 0.103, 17.172], [1.083, 2.349, 22.624], [4.578, 6.429, 18.852], [9.541, 1.762, 16.851], [4.852, 1.12, 18.951], [6.339, 7.646, 20.652], [4.248, 0.077, 15.226], [7.988, 3.789, 18.288], [2.031, 8.003, 13.984], [1.957, 0.371, 13.127], [8.133, 1.213, 19.071], [4.591, 7.599, 22.605], [5.736, 1.765, 13.843], [6.382, 2.575, 18.619], [2.837, 10.367, 20.858], [9.717, 5.482, 16.762], [3.245, 1.455, 17.08], [4.588, 6.232, 21.132], [8.147, 1.316, 15.289], [8.999, 7.683, 14.508], [2.684, 7.568, 12.576], [5.524, 0.136, 14.127], [4.529, 5.035, 17.855], [4.659, 4.372, 14.106], [3.196, 2.483, 14.714], [1.333, 6.377, 18.944], [2.709, 6.951, 15.175], [8.166, 8.824, 15.919], [8.095, 10.32, 18.395], [6.467, 1.455, 11.885], [4.279, 6.766, 15.001], [10.125, 6.267, 11.117], [6.73, 10.209, 15.228], [6.567, 1.7, 16.797], [1.905, 5.436, 15.102], [4.674, 2.825, 14.212]]}, "structure_after_r2SCAN": {"cell_angstrom": [10.5, 10.5, 28.0], "elements": "O O Si O Si O Si O O O O Si O Si O O Si O O O O O O Si O O O O Si O O O Si Si Si O O Si O O Si O Si O O Si Si O O Si O Si Si O Si Si O O O O O O O O O O O Si O O Si Si Hf O O Hf O Hf Hf O O O O O O Hf O Hf O O O O O Hf Hf O Hf Hf O O Hf Hf O O Hf Hf Hf O O Hf O Hf O O O O O O Hf Hf O O O Hf O Hf O O O O O O O O O O O O Hf O O O Hf Hf O Be Be Be O O O Be In Be In O O O O O Be", "tags": "11100011000100101010111111001111011110100100110001010000101110011011010122222211221222221121222212211121121121211122221212121121112111112112112111111111111111111", "positions_angstrom": [[6.74, 2.846, 10.44], [2.7, 5.323, 9.941], [1.285, 5.871, 10.677], [10.055, 2.446, 9.12], [4.059, 4.326, 6.17], [10.076, 6.903, 7.962], [8.252, 6.61, 13.662], [0.503, 3.508, 13.628], [9.13, 8.247, 6.083], [6.52, 6.773, 7.925], [8.006, 0.011, 6.015], [4.84, 9.315, 11.131], [5.602, 4.932, 6.104], [1.937, 6.441, 5.862], [1.384, 7.356, 9.875], [5.473, 0.71, 6.752], [8.591, 6.603, 10.812], [7.048, 4.171, 8.157], [7.872, 7.126, 12.196], [9.766, 10.467, 7.868], [8.806, 0.452, 10.358], [5.695, 8.312, 10.164], [4.709, 0.276, 10.202], [3.571, 1.32, 9.586], [5.236, 5.001, 9.782], [8.309, 0.934, 12.857], [3.003, 5.303, 5.324], [2.064, 6.485, 7.487], [2.944, 1.194, 15.302], [8.4, 3.173, 14.33], [3.935, 2.869, 9.775], [6.935, 6.006, 14.48], [3.913, 1.186, 6.596], [9.459, 0.464, 11.831], [6.689, 4.28, 9.743], [5.641, 10.057, 12.414], [2.046, 6.079, 12.198], [9.46, 9.825, 6.378], [7.787, 5.271, 10.376], [7.665, 1.368, 8.21], [1.809, 9.397, 6.119], [8.209, 7.756, 9.731], [6.841, 5.403, 7.101], [6.835, 9.361, 8.128], [10.239, 9.663, 12.28], [10.212, 3.089, 10.646], [6.793, 7.977, 8.984], [0.389, 10.054, 5.594], [3.007, 0.001, 5.887], [5.338, 5.669, 14.906], [3.948, 2.685, 5.878], [3.799, 4.433, 9.265], [1.074, 7.456, 8.322], [0.328, 6.162, 5.557], [9.141, 1.09, 8.884], [9.542, 6.713, 6.435], [9.304, 5.419, 13.531], [3.537, 4.511, 7.65], [2.648, 2.839, 12.11], [9.637, 10.407, 15.075], [0.779, 4.22, 10.605], [3.166, 1.264, 8.042], [1.465, 8.93, 7.682], [0.216, 1.658, 11.566], [3.565, 8.544, 11.68], [2.218, 7.992, 5.357], [9.081, 3.42, 11.766], [9.46, 3.857, 13.319], [8.254, 5.712, 6.322], [2.265, 0.864, 10.424], [6.946, 0.243, 7.258], [1.909, 1.465, 11.867], [9.792, 9.125, 22.03], [2.788, 2.628, 20.461], [8.037, 5.032, 22.457], [8.04, 1.218, 20.942], [9.786, 2.63, 20.458], [4.539, 1.218, 20.945], [1.203, 5.651, 16.922], [5.682, 5.153, 16.483], [2.788, 7.876, 20.445], [1.04, 10.27, 22.462], [9.118, 9.736, 17.536], [8.043, 10.274, 22.462], [9.79, 5.349, 20.642], [6.29, 9.127, 22.034], [6.288, 10.603, 20.652], [1.041, 6.464, 20.925], [1.566, 0.339, 15.514], [6.91, 7.548, 16.596], [4.536, 10.274, 22.467], [3.056, 4.714, 17.207], [9.795, 7.876, 20.442], [2.79, 3.881, 22.043], [6.289, 3.885, 22.038], [8.037, 2.588, 22.414], [2.87, 3.049, 18.314], [9.788, 3.882, 22.04], [9.791, 10.603, 20.646], [4.361, 9.065, 17.72], [2.283, 4.38, 13.429], [7.801, 5.717, 16.998], [4.541, 2.586, 22.418], [4.728, 3.933, 18.646], [6.08, 7.967, 18.362], [1.04, 1.217, 20.94], [9.728, 2.985, 18.368], [2.182, 7.439, 16.475], [1.04, 7.828, 22.4], [0.304, 0.249, 17.171], [1.04, 5.026, 22.458], [0.782, 9.579, 13.944], [0.961, 3.917, 18.118], [1.427, 9.55, 18.178], [6.29, 5.35, 20.637], [8.042, 7.834, 22.396], [6.285, 2.629, 20.458], [2.791, 5.346, 20.644], [2.623, 8.071, 18.3], [8.04, 6.467, 20.923], [6.677, 9.884, 17.997], [4.541, 5.03, 22.458], [7.683, 6.615, 18.755], [2.789, 9.125, 22.032], [0.786, 1.52, 18.689], [5.108, 0.289, 16.997], [1.035, 2.583, 22.415], [4.53, 6.618, 18.655], [9.499, 1.959, 16.663], [4.791, 1.341, 18.762], [6.292, 7.879, 20.444], [4.198, 0.175, 15.061], [7.924, 4.003, 18.149], [2.027, 8.067, 13.864], [1.983, 0.436, 13.088], [8.081, 1.432, 18.864], [4.543, 7.833, 22.396], [5.703, 1.828, 13.684], [6.326, 2.792, 18.412], [2.79, 10.601, 20.649], [9.691, 5.514, 16.64], [3.23, 1.608, 16.888], [4.54, 6.465, 20.923], [8.106, 1.445, 15.132], [9.057, 7.734, 14.494], [2.664, 7.61, 12.473], [5.495, 0.202, 14.008], [4.49, 5.217, 17.696], [4.698, 4.457, 13.978], [3.187, 2.6, 14.564], [1.283, 6.581, 18.752], [2.72, 7.039, 15.014], [8.131, 8.971, 15.772], [8.026, 10.525, 18.229], [6.462, 1.433, 11.765], [4.295, 6.864, 14.826], [10.132, 6.289, 11.048], [6.69, 10.333, 15.11], [6.509, 1.883, 16.609], [1.9, 5.541, 14.962], [4.682, 2.915, 14.055]]}, "run_times": ["melt and quench of 2 cells with the learned potential PET-MAD, 64 runs (161 atoms): 4,097 to 6,039 s each on 4 vCPUs (AMD EPYC).", "r²SCAN relaxation, 128 runs (161 atoms): 120 to 942 s each on 16 vCPUs (AMD EPYC, Intel Xeon).", "HSE06 single point, 4 runs (161 atoms): 430 to 622 s each on 16 vCPUs (AMD EPYC)."]}